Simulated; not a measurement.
{"formula": "Fr2Rb3IO6", "space_group": "C2/m", "property": "refractive index and optical absorption", "method": {"name": "r²SCAN by independent particles, moved to HSE06's gap, without excitons, local fields, phonons or spin–orbit coupling", "program": "dft", "known_error": "In our tests on 54 crystals with direct gaps over 1.2 eV, it missed the refractive index measured below the gap by 3% on average, while Abbe numbers were about a quarter too high, and absorption near the edge was often only half the measured."}, "notes": ["If p, d or f levels of I form a band edge, spin–orbit coupling mixes them, which can brighten a weak or forbidden transition, though not one that parity forbids, and can shrink the spread between polarisations.", "The onsets share the error of HSE06's gap. In our tests on 150 semiconductors to which it gave 1 to 4 eV, HSE06 missed the measured gap by 0.3 eV on average, and was up to about 1 eV too narrow in ionic ones.", "The remaining notes are on the crystal's structure and ground state.", "Nearly all the compounds of Fr from which the hull is built are copies of like elements' compounds, so a missing competing phase is likelier than usual.", "The gap in r²SCAN is typically 20 to 30% too narrow, by our tests."], "values": {"refractive_index_at_long_wavelengths": 1.78, "electronic_permittivity": 3.16, "refractive_index_at_589_nm": 1.81, "refractive_index_at_589_nm_by_polarisation": {"nearly perpendicular to the bc plane": 1.79, "along b": 1.81, "at 4° from c": 1.82}, "birefringence_at_long_wavelengths": 0.023, "birefringence_at_589_nm": 0.028, "abbe_number": 33, "onset_of_direct_absorption_at_1_per_μm_eV": 3.9, "onset_above_band_gap_eV": 0.81, "onset_of_direct_absorption_at_10_per_μm_eV": 4.96, "direct_absorption_at_589_nm_per_μm": 0, "efficiency_of_an_ideal_solar_cell_0.5_μm_thick_by_direct_absorption_percent": 0.4}, "structure": {"cell": {"a": 6.846, "b": 11.772, "c": 6.85, "beta": 112.46}, "sites": [["Fr", "4g", 0, 0.3247, 0], ["Rb", "2a", 0, 0, 0], ["Rb", "4h", 0, 0.1656, 0.5], ["I", "2d", 0, 0.5, 0.5], ["O", "4i", 0.3377, 0, 0.6744], ["O", "8j", 0.1812, 0.3852, 0.6752]], "relaxed_in": "r²SCAN", "starting_structure": "a guess, made by putting other elements into another crystal's structure, with its cell estimated from like compounds, by learned potentials and a fit to DFT's volumes"}, "ground_state": {"method": "r²SCAN", "program": "dft", "energy_above_hull_meV_per_atom": 0, "magnetic_order": "none"}, "notes_on_the_results": {"notes": ["Every transition is moved up by 0.95 eV, which makes the least direct gap 3.10 eV, as in HSE06. That is also its band gap, to within 0.02 eV.", "The transition across r²SCAN's least direct gap, at Γ, is forbidden or nearly so: its Kane energy 2|p|²/m is under 0.01 eV. The first transition at that point whose mean Kane energy is 1 eV or more lies 0.77 eV higher.", "Direct absorption that is under 1 per μm, but can still matter in a thick piece, begins at the least direct gap of 3.10 eV.", "Some polarisation reaches 1 per μm at 3.87 eV, and at 4.09 eV all of them do, a spread of 0.22 eV. The first polarisation lies at 32° from c and the last along b, 90° apart.", "Up to 10 eV, the mean ε₂, smoothed by 0.1 eV, has peaks of 1.2 at 5.2 eV and 4.5 at 9.6 eV.", "Sunlight (AM1.5G) offers 1.4 mA/cm² above the band gap of 3.08 eV, of which a film 500 nm thick on a mirror, with no reflection at its front, absorbs 0.1. With only the radiative loss of a perfect absorber with that gap, a film's efficiency would be 0.4%."]}, "run_times": {"this_property": ["HSE06 single point with band energies (12 atoms, 36 k-points, bands at 3 k-points): 33 s on 16 vCPUs (Intel Xeon).", "r²SCAN single point with independent-particle optics, 2 runs (12 atoms, 4×4×4 k-mesh): 27 s (1 k-point for the optics, 21 empty bands) and 7.2 min (49 empty bands, k·p interpolation between the k-points) on 4 vCPUs (Intel Xeon).", "Together these used 39 vCPU-minutes."]}}